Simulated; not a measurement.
{"formula": "Ti3TaC2N2", "space_group": "R-3m", "property": "orbital make-up of the electronic states", "method": {"name": "r²SCAN, with Löwdin's projections of the states", "program": "our DFT code", "known_error": "In our tests on 61 crystals, our DFT code and VASP agreed within 0.05 eV on a centre and 1 point on a share nine times in ten, but another choice of orbitals often changes a share by 10 to 60% of itself, and typically moves a centre by 0.1 eV, or by 0.3 for an early metal's d and 0.7 for a metal's p."}, "notes": ["Our DFT code projects the states on free atoms' orbitals, made orthogonal by Löwdin's method, and our own script averages over energy, so counts and shares are approximate.", "A shell's centre is the mean energy of the middle 80% of its filled states, over all its element's atoms, and its marks are the means around their 10% and 90% points. Its count includes its share of the bonds, so a formally empty shell has one too.", "What a shell has below the lowest energy that is counted, as in the 2s bands of N, O and F, is left out, so its count can be short.", "Energies are from the Fermi level, and states are counted down to −12 eV. A shell may have gaps between its marks, so its centre is a mean and needn't be a level. Weight in a distant band can pull a mark far out, and the centre too.", "Densities of states are of both spins, and are converged to about 5%, except beside narrow peaks and in dips. Those at the Fermi level are averaged over about 0.1 eV, so beside a steep edge they take in its tail.", "The rest of the states lies in shells that aren't named, such as most elements' outer s, or in no orbital, as between the atoms. Most metals' empty p shells aren't projected on, so their neighbours' counts and shares take in part of that weight.", "These states are calculated without spin–orbit coupling, which would split Ta 5d."], "structure": {"cell": {"a": 3.057, "c": 29.889}, "sites": [["Ti", "3a", 0, 0, 0], ["Ti", "6c", 0, 0, 0.2513], ["Ta", "3b", 0, 0, 0.5], ["C", "6c", 0, 0, 0.1227], ["N", "6c", 0, 0, 0.3734]], "relaxed_in": "r²SCAN", "starting_structure": "a calculated one, made by putting other elements into a structure from the Materials Project or the Crystallography Open Database and relaxing it with the learned potential PET-OMat"}, "values": {"filled_shells": {"Ti 3d": {"electrons_per_atom": 2.5, "centre_eV": -3.95, "lower_mark_eV": -6.6, "upper_mark_eV": -0.5}, "Ta 5d": {"electrons_per_atom": 3.3, "centre_eV": -4.49, "lower_mark_eV": -7.7, "upper_mark_eV": -1.4}, "C 2p": {"electrons_per_atom": 3.4, "centre_eV": -4.38, "lower_mark_eV": -6.5, "upper_mark_eV": -2.1}, "N 2p": {"electrons_per_atom": 4.2, "centre_eV": -5.28, "lower_mark_eV": -6.8, "upper_mark_eV": -3.4}}, "states_at_the_fermi_level_per_eV_per_atom": 0.35, "mean_states_per_eV_per_atom_in_ranges_from_the_fermi_level": {"−1.5 to 0 eV": 0.22, "−0.3 to 0 eV": 0.34, "0 to 0.3 eV": 0.38, "0 to 1.5 eV": 0.55}, "shares_at_the_fermi_level_percent": {"Ti 3d": 67, "Ta 5d": 13, "C 2p": 9, "N 2p": 8, "the rest": 3}, "states_at_the_fermi_level_per_eV_per_atom_of_its_element": {"Ti 3d": 0.63, "Ta 5d": 0.37, "C 2p": 0.12, "N 2p": 0.11}}, "ground_state": {"method": "r²SCAN", "program": "our DFT code", "energy_above_hull_meV_per_atom": 20, "magnetic_order": "none"}, "notes_on_the_results": {"notes": ["Within 1.5 eV of the Fermi level the density of states, per eV and atom and averaged over about 0.1 eV, is highest (0.81) at the upper end of that range. Within 1.5 eV of the Fermi level it is lowest (0.12) at −1.45 eV."]}, "run_times": {"this_property": ["Our DFT code, r²SCAN single point with density of states (8 atoms, 13×13×13 k-mesh, 25×25×25 k-mesh for the density of states): 27 s on 16 vCPUs (AMD EPYC)."]}}